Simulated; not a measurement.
{"formula": "SrPu4O12", "space_group": "C2/m", "property": "Bader charges", "method": {"name": "r²SCAN+U (U = 1 eV on Pu), with Bader's analysis of the density", "program": "our DFT code", "known_error": "In our tests on over 100 crystals, our DFT code's and VASP's mean charges of an element differed by 0.01 e in the median, and by about 0.3 e at most, in perchlorates, where our DFT code's match a calculation with all the electrons."}, "notes": ["Sites are numbered by element in the order of the structure's list, and are given only where an element's atoms differ by 0.05 e or more.", "A Bader charge is not an oxidation state: in a salt it's usually smaller, and in an alloy it also counts how the atoms share the space.", "Our own script averages the atoms' charges, and gives any maximum of the density on a bond between two like atoms of a non-metal or metalloid to those atoms.", "The values leave out spin–orbit coupling.", "The remaining notes are on the crystal's structure and ground state.", "r²SCAN+U can choose the wrong magnetic order, or give one to a crystal that really has none.", "With a U, an order of the f orbitals can distort a crystal far more than it really does."], "caution": "The crystal's structure or ground state is in some doubt; see the notes after the results.", "structure": {"cell": {"a": 11.601, "b": 8.316, "c": 8.298, "beta": 134.05}, "sites": [["Sr", "2a", 0, 0, 0], ["Pu", "4e", 0.25, 0.25, 0], ["Pu", "4f", 0.25, 0.25, 0.5], ["O", "4i", 0.2324, 0, 0.4316], ["O", "4i", 0.2445, 0, 0.0512], ["O", "8j", 0.0197, 0.2461, 0.821], ["O", "8j", 0.2152, 0.2103, 0.6808]], "relaxed_in": "r²SCAN+U (U = 1 eV on Pu)", "starting_structure": "a calculated one from the Alexandria database"}, "values": {"mean_charges_e": {"Sr": 1.63, "Pu": 2.68, "O": -1.03}, "charges_of_unlike_sites_e": {"Pu1": 2.61, "Pu2": 2.75, "O1": -1.08, "O2": -1.15, "O3": -1.06, "O4": -0.92}, "mean_basin_volumes_Å3": {"Sr": 15.7, "Pu": 15.3, "O": 16.4}}, "ground_state": {"method": "r²SCAN+U", "program": "our DFT code", "energy_above_hull_meV_per_atom": 168, "magnetic_order": "ferromagnetic"}, "notes_on_the_results": {"notes": ["The basins leave out 5% of the cell, where the density is under 0.001 electrons per bohr³.", "The remaining notes are on the crystal's structure and ground state.", "The crystal's relaxation moved far from the starting structure.", "The crystal's relaxation began in space group I4/mmm with 17 atoms in the primitive cell, and didn't keep that symmetry.", "The ground state's moments on plutonium are the spins alone, without the orbital moments that spin–orbit coupling brings. The real moments on plutonium, and their order, may be quite different, or they may vanish."]}, "run_times": {"this_property": ["Our DFT code, r²SCAN+U single point with Bader charges (17 atoms, 192 k-points, spin-polarised): 2.6 min on 16 vCPUs (Intel Xeon)."]}}